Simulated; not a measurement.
{"film": "amorphous In–Zn oxide (In:Zn = 5:1)", "defect": "one added H", "series": "Added H atoms in amorphous In–Zn oxide (In:Zn = 5:1), from site to site", "method": "Plane-wave PAW DFT in our DFT code, at the one k-point (¼, ¼, ¼) and at the film's own fixed lattice. r²SCAN found the structures, with the middle of a smooth cutoff at 330 eV in the searches and then at 540 eV. HSE06, DD-PBE0 and HISS are single points at those structures, at 510 eV. DD-PBE0 has 1/ε∞ = 0.244 of exact exchange, by the film's calculated ε∞, and HISS is a double range-separated hybrid. An even number of electrons was relaxed without spin, and then tested for a lower magnetic state in r²SCAN, but in the hybrids only at saddles with a narrow gap. \"HSE06, relaxed\" is no single point, but has each structure converged again in HSE06. At each charge DFT relaxed starting structures about the site, and for a full shell that stayed there a learned potential proposed more. The lowest form at the site was taken, which needn't be the lowest in the cell. Where hops were searched, it then settled, step by step, into any lower minimum that it reaches with its electrons kept, either over less than 0.2 eV or, if that minimum is no hop away, by a way no higher than its lowest hop. Values are for the settled form unless they say otherwise. H was searched throughout one sphere, of radius 3.5 Å about an O, so its forms lie at different places. At +1 it's a hydroxyl. At −1 it was searched as H⁻ on metal, and separately as a hydroxyl beside two electrons that metals trap within 4.2 Å of the H, and a level takes the lower of those in each method unless it says otherwise. That second search mostly began by drawing two metals together as the O between them made way. It had no learned potential, hops or settling, so how fast its form arises is unknown, and charge 0 wasn't started from it. A formation energy has the Fermi level at the conduction edge, counts O from ½O₂ and H from ½H₂ at rest, and has Kumagai and Oba's correction for a charge's images. A level (q/q′) is the Fermi level at which those charges tie. Levels are counted from the same method's conduction edge in the perfect cell, with its atoms at rest, so a negative one is in the gap and a positive one in the band. That edge is at Γ, from a 2×2×2 mesh. Electrons that spread over more than a quarter of the atoms are the band's, and give no value. Atoms' shares and charges, lengths and harmonic wavenumbers are r²SCAN's. A free energy adds the ideal gas and three modes for each atom that comes or goes, and no other change in the film's vibrations or edges. To see whether the glass itself had relaxed, each full shell's form was undone, with any missing O put back in the best of up to 25 holes. A form one hop away wasn't, and may include such a gain. It's the end of one of the lowest few hops, and others may end lower. In, Ga and Zn count as bonded to O within 2.65, 2.35 and 2.5 Å, and to H within 2.45, 2.2 and 2.25. A bond to O is broken or made if it passes that by 0.15 Å on both sides. Coordinates are in Å from the O, the vacant site, the H or the middle of two H.", "film's_making": "The film is modelled by 7 cubic, periodic and stoichiometric cells of 174 atoms, with no surface and no hydrogen of their own. A learned potential cooled each from a melt, at 30 K/ps from 1,900 to 700 K, at no pressure. Most compositions were cooled more slowly, but those like this one then tend to crystallise. 1 more of this film's cells was dropped for beginning to crystallise. r²SCAN relaxed the cells to zero pressure, though a cube keeps a shear stress of about 1 GPa, and aged them: it put a vacancy (neutral, and +2) or a proton at each O, or a hydride beside each metal atom, relaxed, undid that and relaxed again, and kept any form that was over 0.04 eV lower with no O–O or metal–metal bond. A wider search can still find lower ones. A sputtered or ALD film isn't made so, and its structure may differ.", "known_errors": "At 34 sites r²SCAN's search was repeated with twice the effort and another seed. Of their 60 forms, 49 kept their energy within 0.05 eV. Seven came out lower, by up to 0.4 eV (about 30% of r²SCAN's gap), and four higher, by up to 0.75. Forms in five compositions were relaxed again in cells eight times as large, in r²SCAN at the lower cutoff and with no new search. Some bare vacancies then gave their electrons to the band, and fell by 0.4 to 1.5 eV (30% of r²SCAN's gap or more), so the small cell can hold forms that a film wouldn't. They were all three neutral ones whose filled level lay within 0.3 eV of the conduction edge, three of 13 from there to 0.7, and seven of nine at +1 within 0.6, but none of 13 deeper forms. With electrons kept at the defect, 39 levels moved by 0.05 eV (root mean square; 4% of that gap), and 81 formation energies by 0.06, but 20 others, in which more than five atoms move over 0.5 Å, by 0.18 (15%). At the same structures, 16 r²SCAN levels differed in VASP by 0.04 eV, and 40 formation energies by 0.07 (root mean squares; 3 and 5% of the gap). From each method's conduction edge, 29 levels lay on average 0.57 eV higher in r²SCAN than in the RPA with G₀W₀'s edge, and 0.40 higher in HSE06 (19 and 14% of G₀W₀'s gap). DD-PBE0's and HISS's differed from the RPA's by 2 and 5% of it (root mean squares), though their gaps are 17% wider. Those tests were made before the hydroxyl was searched at −1. With about twice the starts its energy stayed within 0.05 eV at 17 of 24 sites, fell at six, by up to 0.3 eV (about 25% of r²SCAN's gap), and rose at one, by 0.4. A site then also starts from the whole cell's other minima, which lowered about one in eight, by a median of 0.3 eV and up to 1.2. Others may be missed by as much. In cells eight times as large, 20 forms with two electrons trapped beside one H were relaxed again too. Five of the nine whose filled level lay over r²SCAN's conduction edge or within 0.3 eV of it gave them to the band, but none of 11 deeper ones. With their electrons kept, their levels moved by 0.05 eV (root mean square; 3% of r²SCAN's gap). With the hydroxyl, 13 r²SCAN levels differed in VASP by 0.02 eV (2% of the gap), and 11 lay on average 0.57 eV over the RPA's, HSE06's 0.36 over, DD-PBE0's 0.04 under and HISS's 0.06 over (19, 12, 1 and 2% of G₀W₀'s gap). The correction for images puts its whole charge at the H, which by a model of two point charges lowers its level by about 0.02 eV.", "lab_check": "We found no measured thermodynamic level or formation energy of this defect in an amorphous film, so those and their trends with composition are unchecked. r²SCAN and HSE06 make H a shallow donor in crystalline ZnO, In₂O₃ and β-Ga₂O₃, as H or muonium is observed to be, while DD-PBE0 and HISS put its (+1/−1) level 0.3 eV under β-Ga₂O₃'s conduction edge. In dense amorphous InGaZnO₄ each method makes the lowest H⁺ stabler than the lowest H⁻ up to the conduction edge, in all eight cells, and in HSE06 no neutral atom was stable at any of 58 sites, as measured carriers and muons imply. A hydroxyl beside two trapped electrons, which was searched after that check, is stabler than the cell's lowest H⁺ at the edge in one of them in DD-PBE0 and HISS, and in none in r²SCAN or HSE06. With no bar set, H⁻'s filled level there (at the 50 or so sites where it stood out from the valence band) was on average 27% shallower in HSE06 than a measured state that grows with H but may be OH's, and 3 to 6% deeper in HISS and DD-PBE0. Five of hydrogen's harmonic wavenumbers in crystalline ZnO and In₂O₃ were 5.3% from measured ones in r²SCAN (root mean square, with the stretches' anharmonicity taken out), which just misses our bar of 5%. HSE06's gap of amorphous InGaZnO₄ is 21% under measured ones, and DD-PBE0's and HISS's are 8 to 9% over.", "cell": {"atoms": "In60 Zn12 O102", "side_Å": 13.26, "film's_density_g/cm³": 6.63}, "site": "cell 7, site 123, an O that was chosen at random, apart from its cell's others", "cell's_gap_eV": {"r²SCAN": 0.7, "HSE06": 1.76, "DD-PBE0": 2.39, "HISS": 2.64, "HSE06, relaxed": 1.83}, "calculated_static_permittivity_in_the_correction": 15.4, "charges": [{"charge": "+1", "starting_structures": "52, of which 20 went to another place or bonding", "hydrogen_is": "a hydroxyl", "hydrogen": [{"nearest_O_Å": 0.968, "next_O_Å": 2.11, "between_those_O_Å": 2.77, "nearest_O's_metals": "In at 2.13 Å (6 O), In at 2.29 Å (5 O), In at 2.36 Å (6 O)", "Bader_charge_e": 0.57}], "from_the_chosen_site_Å": 0.8, "film's_change": {"furthest_move": "In by 0.84 Å", "move_over_0.5_Å": "1 In", "bonds_broken": "2 In–O", "bonds_made": "1 In–O"}, "atoms_within_3.5_Å_xyz": "H 0.00 0.00 0.00; O 0.43 -0.66 0.56; O -1.38 1.43 0.71; O -2.08 -1.07 -0.70; In -0.20 0.56 2.40; O 1.16 -0.52 -2.25; In 2.06 -1.56 -0.47; In -0.95 -0.47 -2.53; In -1.08 -2.45 0.75; O 1.66 1.32 2.10; O -1.23 -1.25 2.63; O -1.26 1.53 -2.49; In -0.32 2.92 -1.22; In -3.10 0.17 0.74; Zn 2.35 1.08 -1.95; O 1.70 2.62 -0.97; O 0.67 -3.25 -0.27", "H's_wavenumbers_cm⁻¹": [3690, 879, 644], "formation_energy_eV": {"r²SCAN": -0.97, "HSE06": -0.75, "DD-PBE0": -0.48, "HISS": -0.33, "HSE06, relaxed": -0.71}, "of_which_the_images'_correction_in_r²SCAN_eV": 0.09, "to_add_for_a_free_energy_eV": {"for its H, against 0.05 bar of H₂": {"100 °C": 0.44}}}, {"charge": "0", "searched_without": "any start from the hydroxyl beside trapped electrons, which with one electron may be a form too, and the lowest", "starting_structures": "2, of which 2 gave electrons to the conduction band", "no_form": "r²SCAN found none here, and the hybrids weren't tried."}, {"charge": "−1", "searched_as": "H⁻ on metal", "starting_structures": "45, of which 6 went to another place or bonding and 17 gave electrons to the conduction band", "hydrogen_is": "H on metal", "hydrogen": [{"nearest_O_Å": 2.266, "its_metals": "In at 1.77 Å (5 O), Zn at 1.85 Å (4 O)", "Bader_charge_e": -0.4}], "from_the_chosen_site_Å": 4.18, "film's_change": {"furthest_move": "O by 1.02 Å", "move_over_0.5_Å": "1 O", "bonds_made": "1 In–O"}, "atoms_within_3.5_Å_xyz": "H 0.00 0.00 0.00; In -0.42 -0.73 -1.55; Zn 0.20 0.21 1.83; O 1.80 1.18 0.71; O -1.09 -1.31 1.80; O -2.41 0.00 -1.17; O 1.70 0.76 -2.01; O 1.82 -2.10 0.21; In 2.74 -0.31 -0.50; Zn 0.00 -2.78 0.92; In 1.15 2.53 -0.94; O -0.91 -2.72 -0.76; O -0.55 2.08 2.12; In -3.04 -0.41 0.70; O -0.92 2.79 -1.17; Zn -1.64 2.78 0.62", "H's_wavenumbers_cm⁻¹": [1696, 783, 542], "highest_filled_Kohn–Sham_level_with_over_8%_on_H,_where_near_or_over_the_valence_edge_eV": {"r²SCAN": -0.59, "HSE06": -1.4, "DD-PBE0": -2.02, "HISS": -2.17, "HSE06, relaxed": -1.5}, "formation_energy_eV": {"r²SCAN": 2.02, "HSE06": 1.92, "DD-PBE0": 1.63, "HISS": 1.54, "HSE06, relaxed": 1.87}, "of_which_the_images'_correction_in_r²SCAN_eV": 0.1, "to_add_for_a_free_energy_eV": {"for its H, against 0.05 bar of H₂": {"100 °C": 0.3, "250 °C": 0.42}}}, {"charge": "−1", "searched_as": "a hydroxyl beside two trapped electrons", "starting_structures": "97, of which 82 gave electrons to the conduction band, 4 went to another place or bonding and 2 trapped their charge elsewhere in the film", "hydrogen_is": "a hydroxyl", "hydrogen": [{"nearest_O_Å": 0.982, "next_O_Å": 1.69, "between_those_O_Å": 2.49, "nearest_O's_metals": "In at 2.11 Å (6 O), In at 2.25 Å (5 O), In at 2.26 Å (6 O)", "Bader_charge_e": 0.6}], "trapped_electrons": {"of_the_highest_filled_level": "In with 3 O has 22% (and gains 0.70 e), In with 5 O has 11% (and gains 0.31 e)", "closest_of_those_metals": "In–In at 2.78 Å, against 3.57 in the perfect film"}, "from_the_chosen_site_Å": 3.16, "film's_change": {"furthest_move": "O by 1.65 Å", "move_over_0.5_Å": "3 O and 1 In", "bonds_broken": "3 In–O and 1 Zn–O", "bonds_made": "1 Zn–O"}, "atoms_within_3.5_Å_xyz": "H 0.00 0.00 0.00; O -0.07 -0.95 0.26; O -0.68 1.45 0.53; Zn 1.23 1.56 1.03; In -2.05 -0.21 1.03; In 1.09 -2.04 -1.12; O 2.40 -0.33 -1.31; In 0.88 -1.47 2.23; O 2.36 0.24 1.76; O -0.08 1.64 -2.62; O -0.92 -0.63 2.90; O -2.65 -2.08 -0.07; In 1.95 1.54 -2.34; O 2.28 2.50 -0.45; O 0.15 -1.53 -3.06; O 2.22 -2.52 0.82", "H's_wavenumbers_cm⁻¹": [3345, 982, 838], "trapped_electrons'_Kohn–Sham_level_eV": {"r²SCAN": 0.1, "HSE06": -0.36, "DD-PBE0": -0.95, "HISS": -0.8, "HSE06, relaxed": -0.52}, "formation_energy_eV": {"r²SCAN": 1.87, "HSE06": 1.69, "DD-PBE0": 1.42, "HISS": 1.46, "HSE06, relaxed": 1.64}, "of_which_the_images'_correction_in_r²SCAN_eV": 0.07, "to_add_for_a_free_energy_eV": {"for its H, against 0.05 bar of H₂": {"100 °C": 0.44}}, "relaxed_at_+1,_in_r²SCAN_at_the_lower_cutoff": {"over_the_form_given_at_+1_eV": 0.06, "film's_furthest_atom_from_its_first_place_Å": 0.68}}], "level_(+1/−1)_from_the_conduction_edge_eV": {"r²SCAN": 1.42, "HSE06": 1.22, "DD-PBE0": 0.95, "HISS": 0.9, "HSE06, relaxed": 1.17}, "that_level_with_each_form_at_−1_eV": {"searched as H⁻ on metal": {"r²SCAN": 1.49, "HSE06": 1.33, "DD-PBE0": 1.06, "HISS": 0.94, "HSE06, relaxed": 1.29}, "searched as a hydroxyl beside two trapped electrons": {"r²SCAN": 1.42, "HSE06": 1.22, "DD-PBE0": 0.95, "HISS": 0.9, "HSE06, relaxed": 1.17}}, "stable_charge_at_the_conduction_edge,_before_any_hop": {"r²SCAN": "+1", "HSE06": "+1", "DD-PBE0": "+1", "HISS": "+1", "HSE06, relaxed": "+1"}, "those_methods_agree_on_it": true, "notes": ["In the first form at −1, it settled outside the places or the bonding that were searched, and the values are for where it went.", "In the second form at −1, in r²SCAN, the highest filled level lies over the conduction edge or within 0.3 eV of it, so in a larger cell the band may take its electrons."], "note_on_the_runs": "A run of rough relaxations has up to four, with the time of all and the steps of the longest.", "run_times": ["rough r²SCAN relaxations of a search, in our DFT code, 32 runs (174 to 175 atoms): 49 to 611 s each on 8 vCPUs (AMD EPYC, Intel Xeon).", "relaxations with a learned potential, and not DFT, 2 runs (175 atoms): 7 to 10 s each on one shared H100.", "r²SCAN relaxation and single point, in our DFT code, 4 runs (174 to 175 atoms): 145 to 814 s each on 8 vCPUs (AMD EPYC, Intel Xeon).", "single points in HSE06, DD-PBE0, HISS, with the search for lower states, in our DFT code, 3 runs (174 to 175 atoms): 38 to 50 s each on one H200.", "HSE06 relaxation and single point, in our DFT code, 3 runs (174 to 175 atoms): 22 to 25 s each on one H200.", "r²SCAN force constants by finite differences, in our DFT code, 3 runs (175 atoms): 212 to 500 s each on 8 vCPUs (AMD EPYC).", "the molecule H₂ in each method, in our DFT code (2 atoms): 63 s on one H200.", "rough r²SCAN relaxations of a search, in our DFT code, 27 runs (174 to 175 atoms): 166 to 3,680 s each on 4 vCPUs (AMD EPYC, Intel Xeon).", "single points in HSE06, DD-PBE0, HISS, with the search for lower states, in our DFT code (175 atoms): 65 s on one H100.", "HSE06 relaxation and single point, in our DFT code (175 atoms): 32 s on one H100.", "rough r²SCAN relaxations of a search, in our DFT code (174 atoms): 8 s on one H200.", "r²SCAN relaxation and single point, in our DFT code (174 atoms): 17 s on one H200.", "single points in r²SCAN, HSE06, DD-PBE0, HISS, with the search for lower states, in our DFT code (174 atoms): 135 s on one H200.", "single points in HSE06, with the search for lower states, in our DFT code (174 atoms): 39 s on one H200."]}